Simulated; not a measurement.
{"formula": "Ag9Au2Sb", "space_group": "P4/mmm", "property": "optical response and colour of a metal", "method": {"name": "r²SCAN", "program": "dft", "known_error": "In our tests on 21 metals, its reflectance near 633 nm missed the measured one by 4 percentage points in the median, but by 19 to 28 in copper, TiN and AuAl₂, and in an earlier test by 38 in VN."}, "notes": ["The spectrum is that of independent particles, without local fields or spin–orbit coupling. The free electrons' damping isn't calculated, but taken as 0.1 eV. The transitions between bands are smeared by 0.1 eV, and their lifetimes, which would smooth peaks and dips, are left out.", "A reflectance is a flat surface's at normal incidence, and the colour is that of its mirror reflection in daylight. They and ε are means over polarisations. The film is free-standing and has that mean ε, and the sunlight is AM1.5G. The sphere is far smaller than the wavelength, and a value for a range is a mean over photon energy.", "r²SCAN puts the filled d bands of Ag too high, so any transitions from them begin too low, in a true metal by some tenths of an eV.", "The lowest plasmon is taken as the first energy at which ε₁ rises through zero with an ε₂ under 2, or under 5 if that zero is sharp."], "values": {"unscreened_plasma_energy_of_free_electrons_eV": 6.71, "least_unscreened_plasma_energy_over_polarisations_eV": 6.55, "polarisation_of_plasmon_and_onset": "none, as they are those of the mean ε", "lowest_plasmon_eV": null, "interband_onset_eV": null, "reflectance_percent": {"450 nm": 59, "550 nm": 66, "633 nm": 82, "650 nm": 84}, "permittivity_at_633_nm": {"ε1": -14, "ε2": 6.0}, "interband_ε2": {"0.5 eV": 120, "0.75 eV": 48, "1 eV": 37, "1.25 eV": 22, "1.5 eV": 11, "2 eV": 5.4, "3 eV": 7.0, "5 eV": 3.8}, "plasmonic_quality_−ε1/ε2_at_633_nm": 2.3, "colour_CIELAB": {"L*": 86, "a*": 6, "b*": 9, "C*": 11}, "sunlight_absorbed_by_an_opaque_piece_percent": 21, "daylight_through_a_10_nm_film_percent": 42, "width_of_hyperbolic_range_eV": 0.0, "absorption_of_a_small_sphere_in_water_um2_per_um3": {"400 to 700 nm": 27, "700 to 1350 nm": 1.8}, "mean_interband_ε2_from_800_to_2500_nm": 40}, "structure": {"cell": {"a": 4.169, "c": 12.413}, "sites": [["Ag", "1a", 0, 0, 0], ["Ag", "2e", 0, 0.5, 0.5], ["Ag", "2g", 0, 0, 0.338], ["Ag", "4i", 0, 0.5, 0.1762], ["Au", "2h", 0.5, 0.5, 0.3391], ["Sb", "1c", 0.5, 0.5, 0]], "relaxed_in": "r²SCAN", "starting_structure": "a calculated one from the Alexandria database"}, "ground_state": {"method": "r²SCAN", "program": "dft", "energy_above_hull_meV_per_atom": 24, "magnetic_order": "none"}, "notes_on_the_results": {"notes": ["The free electrons' plasma energy is 6.71 eV (6.8 across c and 6.5 along c). The mean ε₁ first rises through zero at 7.24 eV, but with an ε₂ of 2.6 that is too damped to count as a plasmon. With such a loss a zero counts only if its width is under a fifth of its energy, and this one's width is more than that energy. The mean ε has no plasmon up to 23 eV.", "Up to 8 eV, the mean ε₂ of the transitions between bands has a local peak of 7.8 at 2.4 eV. It is already over 1 at 0.3 eV, the lowest energy that is looked at, so no onset is given.", "The absorption of a small sphere of it in water has no strong, clear peak between 0.5 and 5 eV, but rises to 94 μm² per μm³ by 5 eV. The sphere's plasmon needs ε₁ near −3.5 and a small ε₂.", "From 6.91 eV to 7.41 eV, ε₁ is negative for one polarisation and positive for another. But to count as hyperbolic it has to be larger in size than ε₂ in both, and no such range is 0.05 eV wide. Within that stretch it comes nearest at 7.14 eV, where ε is −0.15 + 2.7i across c and 0.15 + 2.5i along c."]}, "run_times": {"this_property": ["r²SCAN single point with independent-particle optics (12 atoms, 288 k-points, 180 bands, k·p interpolation between the k-points): 2.6 min on 4 vCPUs (AMD EPYC)."]}}